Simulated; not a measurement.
{"formula": "ZnSc2O4", "space_group": "Fd-3m", "property": "Seebeck coefficient against doping and temperature", "of": {"carriers": "holes"}, "method": {"name": "Boltzmann equation at a constant relaxation time, on r²SCAN's bands with spin–orbit coupling", "program": "The DFT code and BoltzTraP2 26.3.1"}, "notes": ["BoltzTraP2 interpolated the bands from 52 k-points that symmetry leaves distinct, and misses further points near the edges by about 1 meV.", "Each mass is that of one parabolic band with as many holes and the same conductivity or Seebeck coefficient.", "While one sign of carrier conducts, the coefficient depends on how the relaxation time changes with energy, and not on its length. The second set of values has scattering in proportion to the density of states, which in doped crystals missed measurements by more, nearly always falling short, and sometimes had the wrong sign.", "Doping only moves the Fermi level in the static crystal's bands, which is crude at 10²¹ per cm³. Phonon drag and polarons are left out, and whether the crystal can be so doped or so heated isn't calculated.", "The remaining notes are on the crystal's structure and ground state.", "The gap in r²SCAN is typically 20 to 30% too narrow, by our tests."], "caution": "Some of these results are doubtful; see the notes after them.", "structure": {"origin_choice": 2, "cell": {"a": 8.727}, "sites": [["Zn", "8a", 0.125, 0.125, 0.125], ["Sc", "16d", 0.5, 0.5, 0.5], ["O", "32e", 0.2587, 0.2587, 0.2587]], "relaxed_in": "r²SCAN", "starting_structure": "a calculated one from the Open Quantum Materials Database"}, "values": {"net_doping_per_cm3": [1e+18, 1e+19, 1e+20, 1e+21], "seebeck_coefficient_microvolt_per_K": {"300 K": [703, 504, 308, 127], "600 K": [783, 584, 387, 194], "900 K": [824, 626, 428, 232]}, "seebeck_coefficient_with_scattering_by_density_of_states_microvolt_per_K": {"300 K": [654, 456, 264, 98], "600 K": [740, 542, 345, 156], "900 K": [784, 586, 388, 194]}, "conductivity_over_relaxation_time_1e18_per_ohm_m_s": {"300 K": [0.014, 0.14, 1.4, 14], "600 K": [0.014, 0.14, 1.4, 14], "900 K": [0.013, 0.13, 1.3, 13]}, "fermi_level_below_the_valence_band_top_eV": {"300 K": [-0.14, -0.08, -0.02, 0.07], "600 K": [-0.34, -0.22, -0.1, 0.04], "900 K": [-0.56, -0.38, -0.2, -0.01]}, "conductivity_mass_in_electron_masses": {"300 K": [2.0, 2.0, 2.0, 2.0], "600 K": [2.0, 2.0, 2.0, 2.0], "900 K": [2.2, 2.2, 2.2, 2.2]}, "seebeck_mass_in_electron_masses": {"300 K": [5.1, 5.1, 5.0, 4.9], "600 K": [4.7, 4.7, 4.7, 4.6], "900 K": [4.3, 4.3, 4.3, 4.2]}, "highest_power_factor_over_relaxation_time_1e10_W_per_m_K2_s": {"300 K": 23, "600 K": 52, "900 K": 68}, "doping_at_that_power_factor_per_cm3": {"300 K": 8e+20, "600 K": 1e+21, "900 K": 1e+21}, "seebeck_coefficient_at_that_power_factor_microvolt_per_K": {"300 K": 143, "600 K": 194, "900 K": 232}, "gap_of_these_bands_eV": 3.66}, "ground_state": {"method": "r²SCAN", "program": "dft", "energy_above_hull_meV_per_atom": 41, "magnetic_order": "none"}, "notes_on_the_results": {"notes": ["The bands have a gap of 3.66 eV, against a gap of 3.66 eV without spin–orbit coupling.", "Within 0.3 eV of their top, the valence bands have maxima at Γ (one valley, shared by 2 bands) and at Γ (one valley, 0.02 eV lower).", "The highest power factor is sought among the dopings of 10¹⁷ to 10²¹ per cm³ that give the coefficient the carriers' own sign, and leave the Fermi level within 0.5 eV of the gap. At 600 and 900 K it is still rising at one of those limits."], "on_the_method": {"known_error": "In our only tests with gaps over 1 eV in r²SCAN, on three oxides and TiCoSb, whose gaps reach 2.2 eV, it fell short of all 14 measured coefficients, typically by a third."}}, "run_times": {"this_property": ["r²SCAN+SOC single point with band energies, 3 runs (14 atoms, 4×4×4 k-mesh): from 7 s (bands at 10 k-points) to 18 s (bands at 50 k-points) on 16 vCPUs (AMD EPYC), summing to 36 s.", "BoltzTraP2, band interpolation and Boltzmann transport (14 atoms, 12 bands, 52 irreducible k-points): 6 s on 4 vCPUs (Intel Xeon).", "BoltzTraP2, band interpolation and search for valleys (14 atoms, 12 bands, 52 irreducible k-points): 3 s on 4 vCPUs (AMD EPYC).", "Together these used 10 vCPU-minutes."]}}